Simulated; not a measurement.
{"formula": "Cu2CdGeTe3S", "space_group": "Cm", "property": "Seebeck coefficient against doping and temperature", "of": {"carriers": "holes"}, "method": {"name": "Boltzmann equation at a constant relaxation time, on HSE06's bands with spin–orbit coupling, as our own script fitted them to its levels and r²SCAN's", "program": "The DFT code and BoltzTraP2 26.3.1", "known_error": "In our tests on five undoped semimetals at 300 K, it had the wrong sign in two, and missed the measured coefficients by 8 to 79 μV/K, while it gave another, Fe₂VAl, a false gap of about 1 eV. In later tests with the DFT code on ScAs and WSi₂, whose bands overlap by over 1 eV, it had the right signs, and missed their small coefficients by up to 7 μV/K. In our tests on 16 doped crystals with gaps under 1 eV in r²SCAN, it missed 66 measured coefficients by 20 μV/K in the median, and nine in ten by under 70."}, "notes": ["BoltzTraP2 interpolated the bands from 416 k-points that symmetry leaves distinct, and misses further points near the edges by about 2 meV.", "Each mass is that of one parabolic band with as many holes and the same conductivity or Seebeck coefficient. Those are of the holes alone, and count the undoped crystal's own among them.", "The values without an axis are for grains of all orientations side by side. In so low a symmetry the axes are the conductivity's principal ones, which are found anew at each doping and temperature.", "While one sign of carrier conducts, the coefficient depends on how the relaxation time changes with energy, and not on its length. The second set of values has scattering in proportion to the density of states, which in doped crystals missed measurements by more, nearly always falling short, and sometimes had the wrong sign.", "Doping only moves the Fermi level in the static crystal's bands, which is crude at 10²¹ per cm³. Phonon drag and polarons are left out, and whether the crystal can be so doped or so heated isn't calculated.", "The remaining notes are on the crystal's structure and ground state.", "The ground state's two gaps alone don't show whether spin–orbit coupling has inverted the bands.", "r²SCAN+rVV10 puts Cu's and Ag's filled d levels too high, so such a compound's gap is typically 0.6 to 1.1 eV too narrow, and can close."], "caution": "Some of these results are doubtful; see the notes after them.", "structure": {"cell": {"a": 8.445, "b": 8.477, "c": 7.086, "beta": 125.56}, "sites": [["Cu", "4b", 0, 0.2242, 0], ["Cd", "2a", 0.4713, 0, 0.4572], ["Ge", "2a", 0.0076, 0, 0.4664], ["Te", "2a", 0.6253, 0, 0.1921], ["Te", "4b", 0.1309, 0.2377, 0.7524], ["S", "2a", 0.0962, 0, 0.2144]], "relaxed_in": "r²SCAN+rVV10", "starting_structure": "a calculated one from the Open Quantum Materials Database"}, "values": {"net_doping_per_cm3": [1e+18, 1e+19, 1e+20, 1e+21], "seebeck_coefficient_microvolt_per_K": {"300 K": [383, 200, 84, 40], "600 K": [511, 321, 166, 78], "900 K": [263, 402, 233, 111]}, "seebeck_coefficient_with_scattering_by_density_of_states_microvolt_per_K": {"300 K": [306, 125, 21, 5], "600 K": [408, 220, 70, 14], "900 K": [-25, 276, 120, 27]}, "seebeck_coefficient_by_axis_microvolt_per_K": {"best conducting": {"300 K": [379, 193, 69, 37], "600 K": [493, 301, 145, 74], "900 K": [346, 380, 211, 106]}, "second": {"300 K": [382, 204, 108, 40], "600 K": [546, 358, 193, 77], "900 K": [174, 430, 256, 108]}, "third": {"300 K": [399, 223, 102, 45], "600 K": [532, 345, 190, 87], "900 K": [186, 427, 258, 122]}}, "conductivity_over_relaxation_time_1e18_per_ohm_m_s": {"300 K": [0.074, 0.7, 5.2, 41], "600 K": [0.058, 0.57, 4.9, 39], "900 K": [0.083, 0.49, 4.5, 37]}, "conductivity_over_relaxation_time_by_axis_1e18_per_ohm_m_s": {"best conducting": {"300 K": [0.15, 1.4, 9.2, 54], "600 K": [0.11, 1.0, 8.1, 53], "900 K": [0.12, 0.81, 7.1, 50]}, "second": {"300 K": [0.038, 0.35, 3.4, 35], "600 K": [0.034, 0.34, 3.5, 34], "900 K": [0.066, 0.35, 3.4, 31]}, "third": {"300 K": [0.035, 0.34, 3.0, 32], "600 K": [0.032, 0.32, 3.0, 31], "900 K": [0.058, 0.31, 3.0, 30]}}, "undoped_seebeck_coefficient_microvolt_per_K": {"600 K": -180, "900 K": -139}, "undoped_seebeck_coefficient_with_scattering_by_density_of_states_microvolt_per_K": {"600 K": -394, "900 K": -300}, "undoped_seebeck_coefficient_by_axis_microvolt_per_K": {"best conducting": {"600 K": 0, "900 K": -55}, "second": {"600 K": -309, "900 K": -176}, "third": {"600 K": -335, "900 K": -229}}, "undoped_conductivity_over_relaxation_time_1e18_per_ohm_m_s": {"600 K": 0.0045, "900 K": 0.077}, "undoped_conductivity_over_relaxation_time_by_axis_1e18_per_ohm_m_s": {"best conducting": {"600 K": 0.006, "900 K": 0.098}, "second": {"600 K": 0.004, "900 K": 0.07}, "third": {"600 K": 0.0035, "900 K": 0.062}}, "undoped_carriers_of_each_sign_per_cm3": {"600 K": 2.8e+16, "900 K": 5.4e+17}, "fermi_level_below_the_valence_band_top_eV": {"300 K": [-0.05, 0.02, 0.14, 0.4], "600 K": [-0.17, -0.04, 0.11, 0.38], "900 K": [-0.3, -0.14, 0.06, 0.36]}, "conductivity_mass_in_electron_masses": {"300 K": [0.38, 0.4, 0.54, 0.69], "600 K": [0.49, 0.5, 0.58, 0.72], "900 K": [0.57, 0.58, 0.62, 0.76]}, "seebeck_mass_in_electron_masses": {"300 K": [0.42, 0.44, 0.63, 1.3], "600 K": [0.58, 0.6, 0.76, 1.4], "900 K": [0.79, 0.8, 0.92, 1.4]}, "highest_power_factor_over_relaxation_time_1e10_W_per_m_K2_s": {"300 K": 6.5, "600 K": 24, "900 K": 45}, "doping_at_that_power_factor_per_cm3": {"300 K": 1e+21, "600 K": 1e+21, "900 K": 1e+21}, "seebeck_coefficient_at_that_power_factor_microvolt_per_K": {"300 K": 40, "600 K": 78, "900 K": 111}, "with_a_coefficient_of_at_least_100_microvolt_per_K": {"highest_power_factor_over_relaxation_time_1e10_W_per_m_K2_s": {"300 K": 3.4, "600 K": 21}, "doping_at_that_power_factor_per_cm3": {"300 K": 6e+19, "600 K": 5e+20}, "seebeck_coefficient_at_that_power_factor_microvolt_per_K": {"300 K": 101, "600 K": 101}}, "gap_of_these_bands_eV": 0.66}, "ground_state": {"method": "r²SCAN+rVV10", "program": "dft", "energy_above_hull_meV_per_atom": 34, "magnetic_order": "none"}, "notes_on_the_results": {"notes": ["The bands are r²SCAN's, corrected by a fit to HSE06's own levels at 39 k-points. Near the edges the fit misses a point that is left out of it by about 6 meV, on average.", "The bands have a gap of 0.66 eV, against a gap of 0.15 eV in r²SCAN with spin–orbit coupling. HSE06 was made self-consistent on a thin k-mesh, which can widen a narrow gap by about 0.05 eV.", "Within 0.3 eV of their top, the valence bands have maxima at Γ (one valley) and at Γ (one valley, 0.14 eV lower).", "The undoped crystal's own electrons and holes change the coefficient by 10 μV/K or more up to 10¹⁸ per cm³ at 900 K, and the second set's often at heavier doping and lower temperature too. Those values hang on the gap, and on giving electrons and holes the same relaxation time.", "The undoped values hang on the gap, and the coefficient above all on the assumption that electrons and holes have the same relaxation time. At 600 K they hold only for a perfect crystal, since a real one's defects can outnumber so few carriers. At 300 K the gap is too wide for the sums to give them.", "The highest power factor is sought among the dopings of 10¹⁷ to 10²¹ per cm³ that give the coefficient the carriers' own sign, and leave the Fermi level within 0.5 eV of the gap. At 300, 600 and 900 K it is still rising at one of those limits. At 300 and 600 K its coefficient is under 100 μV/K in size, so the carriers' own conduction of heat would leave a poor thermoelectric."]}, "run_times": {"this_property": ["r²SCAN single point, 2 runs (8 atoms): 8 s (48 k-points) and 20 s (200 k-points) on 4 vCPUs (AMD EPYC).", "r²SCAN single point with band energies (8 atoms, 120 k-points, bands at 172 k-points): 15 s on 16 vCPUs (AMD EPYC).", "r²SCAN single point with band energies (8 atoms, 120 k-points, bands at 10 k-points): 13 s on 4 vCPUs (AMD EPYC).", "r²SCAN+SOC single point with band energies, 8 runs (8 atoms, 100 k-points): from 21 s (bands at 8 k-points) to 56 s (bands at 84 k-points) on 16 vCPUs (AMD EPYC), summing to 5.7 min.", "Gaussian-process model of a hybrid's correction to the bands, 3 runs: 2 to 3 s each on 4 vCPUs (AMD EPYC), summing to 7 s.", "HSE06+SOC single point with band energies, 2 runs (8 atoms, 16 k-points, light settings): 3.3 min (bands at 18 k-points) and 3.6 min (bands at 13 k-points) on 16 vCPUs (AMD EPYC).", "BoltzTraP2, band interpolation and Boltzmann transport (8 atoms, 8 bands, 416 irreducible k-points): 22 s on 4 vCPUs (AMD EPYC).", "BoltzTraP2, band interpolation and search for valleys (8 atoms, 8 bands, 416 irreducible k-points): 19 s on 4 vCPUs (AMD EPYC).", "Together these used 3.5 vCPU-hours."]}}